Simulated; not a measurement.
{"material": "amorphous SiO₂/largely crystalline HfO₂ with an oxide layer of 50% Cs and 50% Gd", "family": "dipole layers between amorphous silica and largely crystalline hafnia", "design": {"dopant": "Gd", "codopant": "Cs", "share": 50}, "added_cations_1e14_per_cm2": {"Cs": 3.63, "Gd": 3.63}, "method": "Learned potentials made this structure. NEP89 quenched the two films, and PET-MAD relaxed them, and then, with every mass set to 25 u, melted the middle of the stack at 5000 K, held it at 3200 K for 4.5 ps, cooled it to 1400 K in 9 ps and then to 100 K, and relaxed it. r²SCAN in VASP at 420 eV (PAW, Γ point, dipole correction) then relaxed it for up to 12 steps, towards 0.12 eV/Å. Atoms tagged 0 stayed where the potentials put them, and those tagged 2 moved as one body. A threshold shift is the vacuum step of a blank, which is the same stack with a layer of HfO₂, less this stack's. The learned potential is poor for open 4f shells, so it melted Y in place of Gd, and only the DFT relaxation tells the two apart. There Gd is trivalent, with its 4f electrons held in the core, so their levels are left out of the gap. Our DFT code has no PAW file of Eu, Gd or Yb with 4f in the core, so VASP calculated these cells. The undoped ones are our DFT code's.", "check_against_measurements": "This method missed its check: for six elements, differences between mean shifts were 0.32 V off, where 0.25 was allowed and predicting no change gives 0.44. That supports a large change's direction, and not its size. The other quantities are unchecked. No measured shift was compared for Cs. Measured with Gd alone, in other stacks: about −0.35 V from a cap of unknown dose, though +0.11 V without the gate's silicon overlayer (Caraveo-Frescas et al., Applied Physics Letters, 2012).", "limits": "There is no silicon channel, gate metal or fixed charge, and the layer was put at the interface by hand. The potentials have no explicit long-range electrostatics. PET-MAD's energies favour large dipoles more than r²SCAN's do, so it probably exaggerates differences between layers. The slab's free faces can set its gap. The melt's height is fixed by an assumed volume for each oxide, which the added thickness mostly repeats.", "note": "This is one small glass. Its step scatters from glass to glass by 0.6 to 1.2 V, depending on the layer, so only the mean of many is a prediction. A state's shares are of its weight inside VASP's PAW spheres, and another division would give other shares.", "zero_of_the_shifts": "The blank only adds HfO₂ to HfO₂, which should shift nothing, yet its vacuum step lies 0.26 ± 0.05 V from that of the stack with no layer, for an unknown cause. So the zero of these shifts is unsure by about that much, and those from the blank were mostly more negative than the measured ones.", "threshold_shift_of_all_cells_V": {"mean": -1.103, "standard_error": 0.09, "cells": 126, "mean_from_the_stack_with_no_layer": -0.842}, "r2SCAN": {"vacuum_step_hafnia_less_silica_eV": -2.52, "slab_gap_eV": 3.29, "highest_filled_state_shares": {"O": 0.96, "Si": 0.01, "Hf": 0.01, "Cs": 0.02, "Gd": 0.01}, "lowest_empty_state_shares": {"O": 0.15, "Si": 0.0, "Hf": 0.84, "Cs": 0.0, "Gd": 0.0}, "threshold_shift_V": 0.691, "largest_force_left_eV_per_angstrom": 0.576, "dopants": {"Cs": {"effective_coordination_number": 7.95, "oxygen_bond_angstrom": 3.093, "share_of_its_oxygens_on_Si": 0.64, "share_of_its_oxygens_on_Hf": 0.39}, "Gd": {"effective_coordination_number": 4.96, "oxygen_bond_angstrom": 2.246, "share_of_its_oxygens_on_Si": 0.25, "share_of_its_oxygens_on_Hf": 0.8}}, "Si_O_Si_bridges": 45, "oxygens_on_one_Si": 7, "O_O_bonds": 0}, "structure_from_the_learned_potentials": {"cell_angstrom": [10.5, 10.5, 30.0], "elements": "O O Si O O Si O O O O Si Si O Si O O Si Si Si O Si O O O Si Si O O O O Si Si O O O O Si O O O O O Si O Si Si O Si O O O O Si O O O O O O O O Si O Si Si Si O O Si O O O O O Hf O O O O O O Hf Hf Hf Hf O Hf Hf O O O O O O O Hf O Hf O O O O O O Hf O Hf Hf O O Hf O Hf O O O O O Hf Hf Hf O O Hf O O O Hf O O O Hf Hf O O Hf O O O O Hf Hf O O O O Cs Cs O Gd Gd O O Cs Gd Gd O O Cs O", "tags": "1001110011011110011100101001010001101000000101000011000101100111111101012112212121111221111122222121122112221122212211111111222211122122121122221111111111111111", "positions_angstrom": [[2.2, 5.802, 11.848], [4.109, 6.675, 7.614], [1.584, 4.051, 8.137], [9.102, 9.216, 12.389], [8.651, 5.865, 13.426], [1.428, 4.407, 11.272], [2.352, 7.379, 5.861], [8.678, 5.124, 7.754], [3.756, 2.296, 9.967], [8.798, 3.228, 9.796], [1.629, 8.667, 6.582], [8.872, 5.014, 12.076], [3.354, 10.446, 13.368], [1.392, 9.158, 9.678], [7.752, 9.624, 10.148], [1.655, 8.47, 8.208], [7.398, 9.168, 8.67], [5.272, 7.876, 12.795], [9.118, 9.91, 10.962], [6.128, 9.081, 16.846], [3.836, 0.393, 6.439], [2.869, 3.189, 7.669], [5.909, 7.603, 14.334], [0.127, 3.354, 7.973], [6.64, 7.847, 15.814], [7.943, 5.652, 6.39], [7.91, 9.407, 5.57], [2.06, 8.28, 10.865], [6.96, 10.434, 7.75], [3.676, 7.602, 12.94], [5.672, 6.67, 8.034], [6.789, 10.482, 6.129], [5.194, 10.15, 5.889], [1.961, 0.189, 9.62], [5.724, 6.796, 11.628], [5.534, 3.272, 6.796], [2.2, 7.356, 12.218], [0.074, 8.82, 6.094], [6.182, 8.06, 8.73], [6.534, 6.389, 6.703], [7.602, 4.289, 5.518], [2.514, 9.981, 6.187], [3.943, 3.288, 6.44], [4.251, 10.363, 10.672], [9.007, 8.393, 6.296], [4.485, 0.137, 12.29], [3.984, 0.674, 8.045], [2.973, 6.073, 6.608], [8.116, 2.613, 7.421], [3.692, 1.853, 5.685], [8.729, 3.38, 12.368], [1.793, 4.454, 9.683], [9.042, 3.619, 8.269], [3.614, 4.779, 5.786], [7.008, 1.477, 5.485], [5.245, 4.189, 11.242], [8.846, 6.849, 5.743], [1.106, 7.748, 13.352], [10.369, 5.232, 11.497], [8.65, 8.45, 7.894], [5.913, 5.393, 9.002], [3.49, 0.756, 9.566], [9.242, 1.015, 11.175], [9.478, 2.605, 11.122], [4.149, 2.96, 11.382], [6.116, 5.46, 10.694], [7.701, 5.369, 10.988], [5.632, 9.436, 12.529], [7.038, 2.917, 6.255], [10.326, 9.355, 10.031], [1.665, 5.462, 7.359], [2.775, 3.497, 12.046], [0.555, 5.821, 24.509], [9.296, 2.225, 20.834], [2.868, 3.91, 20.445], [8.195, 7.562, 22.5], [5.475, 0.567, 22.695], [1.321, 4.326, 19.243], [8.24, 2.31, 24.454], [4.258, 9.41, 20.781], [0.55, 2.321, 24.514], [8.662, 10.121, 16.787], [3.021, 7.699, 20.353], [2.202, 4.176, 17.176], [5.425, 2.26, 19.147], [0.548, 9.324, 24.515], [6.948, 4.062, 24.082], [8.077, 7.494, 20.417], [9.181, 7.51, 18.723], [1.77, 9.345, 20.602], [9.132, 0.982, 15.662], [6.51, 6.476, 16.64], [8.196, 4.06, 22.496], [8.24, 9.307, 24.46], [5.475, 4.067, 22.692], [1.697, 7.572, 24.086], [0.225, 0.569, 22.698], [2.768, 0.554, 20.35], [2.945, 7.578, 22.499], [1.405, 0.686, 18.735], [6.486, 3.86, 18.615], [8.195, 0.559, 22.502], [5.475, 7.57, 22.694], [1.388, 7.159, 19.293], [5.384, 9.495, 18.76], [0.223, 7.572, 22.699], [4.36, 2.318, 22.981], [6.946, 7.562, 24.084], [8.18, 8.428, 15.554], [4.166, 2.284, 20.835], [1.695, 0.572, 24.089], [8.245, 5.806, 24.455], [9.611, 2.316, 22.983], [3.806, 3.624, 18.662], [5.799, 2.315, 24.509], [2.991, 9.323, 24.459], [9.363, 5.824, 20.834], [4.31, 7.758, 18.748], [7.818, 4.152, 20.296], [10.415, 5.837, 18.754], [0.112, 2.378, 19.276], [0.048, 9.539, 16.877], [0.397, 2.732, 17.336], [7.979, 0.554, 20.325], [2.946, 4.07, 22.496], [2.996, 5.822, 24.45], [2.993, 2.325, 24.457], [9.613, 5.816, 22.982], [3.59, 5.485, 16.772], [6.811, 5.972, 20.102], [6.806, 2.301, 20.625], [9.609, 9.319, 22.986], [6.944, 0.562, 24.086], [4.103, 0.576, 18.735], [5.802, 5.816, 24.506], [4.363, 5.819, 22.977], [3.772, 5.773, 20.732], [0.225, 4.067, 22.698], [1.609, 2.268, 20.684], [9.297, 9.342, 20.858], [1.7, 4.069, 24.084], [4.358, 9.319, 22.984], [5.798, 9.315, 24.512], [2.946, 0.576, 22.502], [4.896, 1.785, 12.282], [0.608, 5.498, 16.96], [8.552, 3.909, 15.794], [4.724, 4.317, 14.318], [2.614, 2.666, 15.998], [5.218, 5.697, 18.211], [1.246, 1.063, 16.539], [0.555, 2.889, 11.27], [6.894, 9.143, 20.032], [0.922, 0.929, 13.235], [0.22, 9.204, 19.123], [9.521, 7.76, 13.785], [6.669, 0.721, 18.589], [9.26, 0.576, 18.742], [2.855, 8.123, 15.727], [9.237, 4.069, 18.913]]}, "structure_after_r2SCAN": {"cell_angstrom": [10.5, 10.5, 30.0], "elements": "O O Si O O Si O O O O Si Si O Si O O Si Si Si O Si O O O Si Si O O O O Si Si O O O O Si O O O O O Si O Si Si O Si O O O O Si O O O O O O O O Si O Si Si Si O O Si O O O O O Hf O O O O O O Hf Hf Hf Hf O Hf Hf O O O O O O O Hf O Hf O O O O O O Hf O Hf Hf O O Hf O Hf O O O O O Hf Hf Hf O O Hf O O O Hf O O O Hf Hf O O Hf O O O O Hf Hf O O O O Cs Cs O Gd Gd O O Cs Gd Gd O O Cs O", "tags": "1001110011011110011100101001010001101000000101000011000101100111111101012112212121111221111122222121122112221122212211111111222211122122121122221111111111111111", "positions_angstrom": [[2.28, 5.829, 11.756], [4.109, 6.675, 7.614], [1.584, 4.051, 8.137], [9.148, 9.133, 12.335], [8.681, 5.875, 13.409], [1.476, 4.408, 11.271], [2.352, 7.379, 5.861], [8.678, 5.124, 7.754], [3.841, 2.332, 9.945], [8.809, 3.225, 9.803], [1.629, 8.667, 6.582], [8.91, 5.031, 12.058], [3.699, 10.58, 13.74], [1.384, 9.21, 9.623], [7.732, 9.626, 10.15], [1.655, 8.47, 8.208], [7.398, 9.168, 8.67], [5.426, 7.956, 12.618], [9.095, 9.916, 10.951], [6.033, 9.001, 16.452], [3.836, 0.393, 6.439], [2.869, 3.189, 7.669], [6.138, 7.612, 14.083], [0.127, 3.354, 7.973], [6.875, 7.934, 15.537], [7.943, 5.652, 6.39], [7.91, 9.407, 5.57], [2.086, 8.336, 10.788], [6.96, 10.434, 7.75], [3.823, 7.722, 12.729], [5.672, 6.67, 8.034], [6.789, 10.482, 6.129], [5.194, 10.15, 5.889], [1.942, 0.252, 9.555], [5.832, 6.879, 11.454], [5.534, 3.272, 6.796], [2.336, 7.38, 12.096], [0.074, 8.82, 6.094], [6.182, 8.06, 8.73], [6.534, 6.389, 6.703], [7.602, 4.289, 5.518], [2.514, 9.981, 6.187], [3.943, 3.288, 6.44], [4.041, 10.45, 10.866], [9.007, 8.393, 6.296], [4.59, 0.234, 12.42], [3.984, 0.674, 8.045], [2.973, 6.073, 6.608], [8.116, 2.613, 7.421], [3.692, 1.853, 5.685], [8.728, 3.409, 12.372], [1.791, 4.44, 9.679], [9.042, 3.619, 8.269], [3.614, 4.779, 5.786], [7.008, 1.477, 5.485], [5.28, 4.247, 11.239], [8.846, 6.849, 5.743], [1.315, 7.833, 13.271], [10.436, 5.249, 11.557], [8.65, 8.45, 7.894], [5.913, 5.393, 9.002], [3.488, 0.798, 9.575], [9.17, 1.022, 11.225], [9.47, 2.601, 11.14], [4.193, 3.014, 11.366], [6.176, 5.481, 10.645], [7.76, 5.37, 10.954], [5.752, 9.539, 12.415], [7.038, 2.917, 6.255], [10.332, 9.442, 10.01], [1.665, 5.462, 7.359], [2.798, 3.5, 12.012], [1.058, 5.696, 24.056], [9.842, 2.064, 20.36], [3.398, 3.793, 20.008], [8.698, 7.437, 22.048], [5.978, 0.442, 22.243], [1.85, 4.24, 18.866], [8.743, 2.186, 24.002], [4.752, 9.313, 20.373], [1.053, 2.196, 24.062], [9.473, 10.25, 16.268], [3.507, 7.568, 19.941], [2.781, 4.121, 16.765], [5.952, 2.155, 18.735], [1.051, 9.199, 24.063], [7.451, 3.937, 23.629], [8.574, 7.356, 19.967], [9.713, 7.335, 18.324], [2.287, 9.23, 20.184], [10.315, 0.977, 15.138], [7.049, 6.526, 16.335], [8.699, 3.935, 22.044], [8.743, 9.182, 24.008], [5.978, 3.942, 22.239], [2.2, 7.447, 23.634], [0.728, 0.444, 22.246], [3.273, 0.435, 19.901], [3.448, 7.453, 22.047], [1.951, 0.53, 18.257], [7.053, 3.72, 18.186], [8.698, 0.434, 22.05], [5.978, 7.445, 22.241], [1.914, 7.037, 18.86], [5.826, 9.406, 18.383], [0.726, 7.447, 22.247], [4.863, 2.193, 22.529], [7.449, 7.438, 23.632], [8.352, 8.712, 15.338], [4.69, 2.171, 20.409], [2.198, 0.447, 23.637], [8.748, 5.681, 24.003], [10.114, 2.191, 22.531], [4.351, 3.527, 18.245], [6.302, 2.19, 24.056], [3.494, 9.198, 24.007], [9.886, 5.684, 20.403], [4.806, 7.633, 18.431], [8.377, 3.995, 19.845], [10.955, 5.696, 18.353], [0.697, 2.225, 18.78], [0.614, 9.289, 16.4], [1.157, 2.623, 16.905], [8.501, 0.432, 19.862], [3.449, 3.945, 22.043], [3.499, 5.697, 23.998], [3.496, 2.2, 24.005], [10.116, 5.691, 22.53], [4.135, 5.466, 16.419], [7.36, 5.801, 19.725], [7.34, 2.172, 20.212], [10.112, 9.194, 22.534], [7.447, 0.437, 23.634], [4.607, 0.51, 18.318], [6.305, 5.691, 24.053], [4.866, 5.694, 22.525], [4.286, 5.644, 20.325], [0.728, 3.942, 22.245], [2.142, 2.14, 20.216], [9.793, 9.241, 20.407], [2.203, 3.944, 23.632], [4.861, 9.194, 22.532], [6.301, 9.19, 24.06], [3.449, 0.451, 22.05], [4.982, 1.867, 12.276], [1.129, 5.398, 16.55], [9.195, 3.749, 15.539], [5.65, 4.197, 14.207], [3.325, 2.722, 15.545], [5.771, 5.627, 17.862], [2.082, 0.997, 15.874], [0.55, 2.89, 11.28], [7.417, 9.002, 19.574], [1.235, 0.486, 12.561], [0.744, 9.055, 18.686], [9.752, 7.71, 13.728], [7.168, 0.602, 18.198], [9.776, 0.501, 18.215], [3.163, 7.944, 15.582], [9.8, 3.905, 18.464]]}, "run_times": ["melt and quench of 2 cells with the learned potential PET-MAD, 64 runs (160 atoms): 2,176 to 5,678 s each on 4 vCPUs (AMD EPYC, Intel Xeon).", "r²SCAN relaxation in VASP, 126 runs (160 atoms): 1,190 to 7,216 s each on 16 vCPUs (AMD EPYC, Intel Xeon).", "HSE06 single point in VASP, 4 runs (160 atoms): 1,273 to 1,780 s each on 16 vCPUs (AMD EPYC, Intel Xeon)."]}